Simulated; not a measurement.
{"formula": "RbK3Te2", "space_group": "P-4m2", "property": "relaxed structure and formation energy", "method": {"name": "r²SCAN+rVV10", "program": "dft"}, "notes": ["A learned potential took the relaxation's first steps, and DFT finished it. No distortion of lower symmetry was looked for, except any that an order of spins or orbitals brings, so the crystal may be unstable against one.", "The values with spin–orbit coupling rest on a further run, with no atom moved. All the others leave it out.", "The hull is built from a list of measured and predicted phases of these elements, in the same method. Most of those were relaxed by a learned potential and then loosely by DFT, which in a few left the potential's cell as it was.", "A label such as K1 counts that element's sites, in the structure's order.", "The formation energy is relative to bcc Rb, bcc K and trigonal Te.", "Our list of phases has no other structure of this formula, so none was compared.", "The gap in r²SCAN+rVV10 is typically 20 to 30% too narrow, by our tests.", "With spin–orbit coupling a gap in r²SCAN+rVV10 is usually too narrow, so it needn't be nearer the real one than the gap without."], "values": {"formation_energy_eV_per_atom": -1.196, "energy_above_hull_meV_per_atom": 19, "cohesive_energy_eV_per_atom": 2.63, "band_gap_eV": 2.39, "gap_is_direct": false, "least_direct_gap_eV": 2.45, "density_g_per_cm3": 2.74, "volume_Å3_per_atom": 46.21, "magnetic_order": "none", "formation_energy_with_spin_orbit_eV_per_atom": -1.191, "band_gap_with_spin_orbit_eV": 2.23, "least_direct_gap_with_spin_orbit_eV": 2.27, "dimensions_of_bonding": 3, "is_polar": false, "nearest_neighbours_Å": {"K–Te": 3.53, "Rb–Te": 3.59}, "neighbours": {"Rb": "4 Te at 3.59 Å [RbTe₄ tetrahedron]", "K1": "4 Te at 3.59 Å [KTe₄ tetrahedron]", "K2": "4 Te at 3.53 Å [KTe₄ tetrahedron]", "K3": "4 Te at 3.53 Å [KTe₄ tetrahedron]", "Te": "6 K (4 at 3.53 and 2 at 3.59 Å) and 2 Rb at 3.59 Å [TeK₆Rb₂ cube]"}, "lowest_mixture_of_other_formulas": [{"formula": "K2Te", "space_group": "Fm-3m", "share_of_atoms": 0.5, "formation_energy_eV_per_atom": -1.205, "structure_is_from": "the Materials Project"}, {"formula": "RbKTe", "space_group": "Pnma", "share_of_atoms": 0.5, "formation_energy_eV_per_atom": -1.225, "structure_is_by_analogy": true}], "energy_above_that_mixture_meV_per_atom": 19}, "structure": {"cell": {"a": 5.809, "c": 8.216}, "sites": [["Rb", "1a", 0, 0, 0], ["K", "1b", 0.5, 0.5, 0], ["K", "1c", 0.5, 0.5, 0.5], ["K", "1d", 0, 0, 0.5], ["Te", "2g", 0, 0.5, 0.2569]], "relaxed_in": "r²SCAN+rVV10", "before_relaxation": {"source": "a calculated one from the Open Quantum Materials Database", "space_group": "P-4m2", "cell": {"a": 5.875, "c": 8.307}, "sites": [["Rb", "1a", 0, 0, 0], ["K", "1b", 0.5, 0.5, 0], ["K", "1c", 0.5, 0.5, 0.5], ["K", "1d", 0, 0, 0.5], ["Te", "2g", 0, 0.5, 0.2564]]}}, "notes_on_the_results": {"notes": ["The relaxed crystal is itself among the listed phases, one from OQMD.", "No moments survive from a start with parallel spins.", "The band gap is indirect, from M to Γ. The least direct gap lies at Γ."], "on_the_method": {"known_error": "On compounds with a large volume per atom in our tests, it missed measured formation enthalpies by 0.06 eV per atom and volumes by 1.7% on average. Its competing phases and elements may have used any of our builds. Put on one zero, their energies agreed within 0.13 meV per atom in nine of ten, but about one magnetic run in fifty ended in another state."}}, "run_times": {"relaxation_and_ground_state": ["The learned potential PET-MAD, first guess at the structure, which DFT may not use (6 atoms): 10 s on 4 vCPUs (Intel Xeon).", "r²SCAN+rVV10 single point, 2 runs (6 atoms, 36 k-points): 10 s and 12 s (spin-polarised) on 4 vCPUs.", "r²SCAN+rVV10 relaxation (6 atoms, 36 k-points, 5 steps): 10 s on 4 vCPUs (AMD EPYC).", "r²SCAN+rVV10 relaxation (6 atoms, 150 k-points, 2 steps): 8 s on 16 vCPUs (AMD EPYC).", "r²SCAN+rVV10 single point with band energies, 2 runs (6 atoms, 36 k-points): 16 s (bands at 65 k-points) and 16 s (bands at 22 k-points) on 4 vCPUs.", "r²SCAN+rVV10+SOC single point with band energies, 2 runs (6 atoms, 36 k-points): 8 s (bands at 11 k-points) and 9 s (with a search for the band edges over many further k-points) on 16 vCPUs (AMD EPYC).", "Together these used 12 vCPU-minutes."]}}